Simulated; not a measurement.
{"formula": "BaSb2Se4", "space_group": "P2_1/c", "property": "point defect", "of": {"defect": "N on Se's site", "site": ["Se", "4e", 0.3978, 0.0758, 0.3967]}, "method": {"name": "r²SCAN+rVV10 supercell at one k-point, searched from several starting structures in PBEsol, corrected for its size, and set against HSE06's band edges", "program": "VASP 6.6.1, with our DFT code for the band edges and the permittivity, and pydefect 0.10.1 for the correction", "known_error": "Twenty-four acceptors' levels were 0.26 eV from measured ones on average, and mostly too deep; formation energies were 0.5 eV off for Schottky and Frenkel pairs, nearly all in halides, and a like calculation of neutral oxygen vacancies was 0.8 eV off."}, "notes": ["Charges from +1 to −1 were calculated, in a supercell of 112 atoms whose images lie 12.5 Å apart. There, at one mean-value k-point, away from Γ, VASP relaxed twelve defect structures with PBEsol, and then, with r²SCAN+rVV10, the best at each charge that the defect held. A relaxation stops, often at its first step in the second functional, once it is predicted to gain under 4 meV more in the first or 8 meV in the second, and that gain is counted. One that runs out of steps may have up to 50 meV left. The size correction (after Kumagai and Oba) uses a static permittivity of 17 to 50 by axis. Of three sites it is on the one that is lowest at a charge of −1, by 0.09 and 1.00 eV in PBEsol. Its other charges were started only there, and on another site its levels may differ. Of the eight sites that Se has, only three were calculated.", "N₂ is taken as no richer than at 1000 K and 1 bar, and all else is at 0 K.", "The remaining notes are on the crystal's structure and ground state.", "The gap in r²SCAN+rVV10 is typically 20 to 30% too narrow, by our tests."], "caution": "Some of these results are doubtful; see the notes after them.", "values": {"host_band_gap_eV": 1.64, "stable_charges": [1, -1], "further_charges_may_be_stable": true, "transition_levels": [{"charges": "+1/-1", "above_valence_band_eV": 0.11, "below_conduction_band_eV": 1.54}], "formation_energy_with_fermi_level_at_valence_band_top_eV": {"+1": 2.92, "-1": 3.14}, "formation_energy_with_fermi_level_in_mid_gap_eV": 2.32, "growth_for_these_energies": {"favours_the_defect": "most", "chemical_potentials_from_elements_at_0_K_eV": {"N": -1.03, "Se": -0.61}, "in_equilibrium_with": ["N₂ gas at 1000 K and 1 bar", "elemental Sb", "solid Ba₃Sb₄Se₉ (structure by analogy)"]}}, "structure": {"cell": {"a": 8.572, "b": 20.863, "c": 12.495, "beta": 132.21}, "sites": [["Ba", "4e", 0.1572, 0.1913, 0.1053], ["Ba", "4e", 0.3378, 0.7039, 0.8951], ["Sb", "4e", 0.0106, 0.5058, 0.3551], ["Sb", "4e", 0.1611, 0.6224, 0.1422], ["Sb", "4e", 0.3773, 0.1108, 0.882], ["Sb", "4e", 0.3956, 0.0347, 0.5936], ["Se", "4e", 0.0168, 0.0362, 0.6654], ["Se", "4e", 0.1906, 0.6454, 0.3595], ["Se", "4e", 0.2017, 0.2172, 0.8564], ["Se", "4e", 0.2321, 0.1553, 0.5717], ["Se", "4e", 0.2343, 0.5879, 0.6787], ["Se", "4e", 0.3174, 0.7301, 0.1461], ["Se", "4e", 0.3643, 0.0584, 0.0695], ["Se", "4e", 0.3978, 0.0758, 0.3967]], "relaxed_in": "r²SCAN+rVV10", "starting_structure": "a measured one from the Crystallography Open Database"}, "ground_state": {"method": "r²SCAN+rVV10", "program": "our DFT code", "energy_above_hull_meV_per_atom": 0, "magnetic_order": "none"}, "notes_on_the_results": {"notes": ["Aligned by the mean electrostatic potential, HSE06's valence-band top lies 0.21 eV below r²SCAN+rVV10's, and its conduction-band bottom 0.16 eV above r²SCAN+rVV10's, whose gap is 1.27 eV with the supercell's settings. These values leave out spin–orbit coupling, which narrows the ground state's gap by 0.07 eV. Unless it is said below, a deep level stays put while those edges move, so its depth changes by that edge's shift.", "The level (+1/−1) is where those two charges cross, but the charge 0 may be stable between them, since the search for a trapped hole found only one that has at most a quarter of its orbital on any one atom, and whose depth this method can't give. The charge of +1 may not be stable at all, since the state at a charge of 0 may lie lower.", "At a charge of −1, it has 3 Sb at 2.09 to 2.24 Å, where Se had 3 Sb at 2.62 to 3.08 Å and 2 Ba at 3.33 to 3.64 Å (of which 2 Ba are now 3.61 to 4.28 Å away), and lies 0.7 Å off the site. At a charge of +1, it has 1 Se at 1.90 Å, 1 Sb at 2.05 Å and 1 Ba at 2.80 Å, where Se had 3 Sb at 2.62 to 3.08 Å and 2 Ba at 3.33 to 3.64 Å (of which 1 Ba is now 4.33 Å away and 2 Sb are now 3.54 to 4.16 Å away), and lies 1.5 Å off the site.", "These further numbers aren't settled. A state at a charge of 0 isn't counted, since a carrier might trap itself more deeply. If it is counted, then by r²SCAN+rVV10's own states, at +1, 0 and −1, the metastable (0/−1) lies 0.05 eV above the valence-band top. A carrier in a wide orbital is counted from its band edge there, and moves with it from r²SCAN to HSE06. The energy of a hole in a wide orbital depends on the cell. At its one k-point, the perfect crystal's highest filled level lies 0.16 eV below the valence-band top. At a charge of 0 the search for a trapped hole found one that is bound by 0.26 eV, but only 17% of it lies on its leading atom. The distortion that traps the hole costs 0.28 eV, so that its light would peak at 1.11 eV.", "The level (+1/−1) lies so near the valence-band top that the charge +1 may not be stable. Only the nearest neighbours are listed, so longer bonds may be left out."]}, "run_times": {"this_property": ["Our DFT code, r²SCAN single point, 2 runs (56 atoms): 21 s (8 k-points) and 43 s (24 k-points) on 16 vCPUs (AMD EPYC).", "Our DFT code, r²SCAN single point with band energies, 6 runs (56 atoms, 8 k-points): from 32 s (bands at 11 k-points) to 1.9 min (bands at 53 k-points) on 16 vCPUs (AMD EPYC), summing to 7.0 min.", "Our DFT code, r²SCAN single point with band energies (56 atoms, 16 k-points, bands at 4 k-points): 3.2 min on 4 vCPUs (Intel Xeon).", "Our DFT code, HSE06 single point with band energies (56 atoms, 4 k-points, bands at 3 k-points): 95 min on 32 vCPUs (Intel Xeon).", "Our DFT code, r²SCAN DFPT Γ-point phonons, permittivity and Born charges with their ground state (56 atoms, 12 k-points, further k-points of its own for the field's response): 17 min on 16 vCPUs (AMD EPYC).", "Our DFT code, r²SCAN DFPT Γ-point phonons with their ground state (56 atoms, 36 k-points): 32 s on one H100 GPU.", "pydefect, finite-size charge corrections, 18 runs: 2 to 9 s each on 4 vCPUs (AMD EPYC), summing to 68 s.", "Its runs, timed or not, include those on the perfect crystal, and any on an element, but not those behind its hull of competing phases."]}}